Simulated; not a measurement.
{"formula": "Ba3Mg2Ag2Au4", "space_group": "P-3m1", "property": "Bader charges", "method": {"name": "r²SCAN, with Bader's analysis of the density", "program": "our DFT code", "known_error": "In our tests on over 100 crystals, our DFT code's and VASP's mean charges of an element differed by 0.01 e in the median, and by about 0.3 e at most, in perchlorates, where our DFT code's match a calculation with all the electrons."}, "notes": ["Sites are numbered by element in the order of the structure's list, and are given only where an element's atoms differ by 0.05 e or more.", "A Bader charge is not an oxidation state: in a salt it's usually smaller, and in an alloy it also counts how the atoms share the space.", "Our own script averages the atoms' charges, and gives any maximum of the density on a bond between two like atoms of a non-metal or metalloid to those atoms.", "Electrons between the atoms, as in an electride, count as an atom's unless the density has a maximum there.", "The values leave out spin–orbit coupling."], "structure": {"cell": {"a": 4.759, "c": 16.134}, "sites": [["Ba", "1a", 0, 0, 0], ["Ba", "2c", 0, 0, 0.2713], ["Mg", "2d", "1/3", "2/3", 0.4393], ["Ag", "2d", "1/3", "2/3", 0.8643], ["Au", "2d", "1/3", "2/3", 0.134], ["Au", "2d", "1/3", "2/3", 0.605]], "relaxed_in": "r²SCAN", "starting_structure": "a calculated one from the Alexandria database"}, "values": {"mean_charges_e": {"Ba": 1.31, "Mg": 1.36, "Ag": -0.39, "Au": -1.47}, "charges_of_unlike_sites_e": {"Au1": -0.91, "Au2": -2.03}, "mean_basin_volumes_Å3": {"Ba": 28.0, "Mg": 10.3, "Ag": 26.1, "Au": 39.9}}, "ground_state": {"method": "r²SCAN", "program": "our DFT code", "energy_above_hull_meV_per_atom": 56, "magnetic_order": "none"}, "run_times": {"this_property": ["Our DFT code, r²SCAN single point with Bader charges (11 atoms, 324 k-points): 33 s on 4 vCPUs (AMD EPYC)."]}}